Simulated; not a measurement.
{"formula": "RbMoO3(IO3)", "space_group": "Pna2_1", "property": "orbital make-up of the electronic states", "method": {"name": "r²SCAN, with Löwdin's projections of the states", "program": "our DFT code", "known_error": "In our tests on 61 crystals, our DFT code and VASP agreed within 0.05 eV on a centre and 1 point on a share nine times in ten, but another choice of orbitals often changes a share by 10 to 60% of itself, and typically moves a centre by 0.1 eV, or by 0.3 for an early metal's d and 0.7 for a metal's p."}, "notes": ["Our DFT code projects the states on free atoms' orbitals, made orthogonal by Löwdin's method, and our own script averages over energy, so counts and shares are approximate.", "A shell's centre is the mean energy of the middle 80% of its filled states, over all its element's atoms, and its marks are the means around their 10% and 90% points. Its count includes its share of the bonds, so a formally empty shell has one too.", "What a shell has below the lowest energy that is counted, as in the 2s bands of N, O and F, is left out, so its count can be short.", "Energies are from the valence-band top, and states are counted down to −12 eV, or −17 for Rb 4p. A shell may have gaps between its marks, so its centre is a mean and needn't be a level. Weight in a distant band can pull a mark far out, and the centre too.", "The shares of the highest filled and the lowest empty state are means over any states that are degenerate with them. Those within 0.3 eV can differ, since a flatter band nearby can outweigh that state.", "The rest of the states lies in shells that aren't named, such as most elements' outer s, or in no orbital, as between the atoms. Most metals' empty p shells aren't projected on, so their neighbours' counts and shares take in part of that weight.", "These states are calculated without spin–orbit coupling, which would split I 5p and Rb 4p.", "The remaining notes are on the crystal's structure and ground state.", "The gap in r²SCAN is typically 20 to 30% too narrow, by our tests."], "values": {"filled_shells": {"Rb 4p": {"electrons_per_atom": 6.0, "centre_eV": -8.38, "lower_mark_eV": -8.5, "upper_mark_eV": -8.3}, "Mo 4d": {"electrons_per_atom": 3.4, "centre_eV": -3.93, "lower_mark_eV": -5.7, "upper_mark_eV": -2.6}, "I 5p": {"electrons_per_atom": 2.2, "centre_eV": -4.97, "lower_mark_eV": -6.8, "upper_mark_eV": -1.9}, "O 2p": {"electrons_per_atom": 4.8, "centre_eV": -2.22, "lower_mark_eV": -5.2, "upper_mark_eV": -0.6}}, "shares_within_0.3_eV_of_the_valence_band_top_percent": {"O 2p": 85, "I 5p": 5, "Mo 4d": 1, "the rest": 9}, "shares_within_0.3_eV_of_the_conduction_band_bottom_percent": {"Mo 4d": 62, "O 2p": 31, "I 5p": 2, "the rest": 4}, "shares_of_the_highest_filled_state_percent": {"O 2p": 83, "I 5p": 7, "Mo 4d": 1, "the rest": 9}, "shares_of_the_lowest_empty_state_percent": {"Mo 4d": 64, "O 2p": 31, "I 5p": 1, "the rest": 4}}, "structure": {"cell": {"a": 7.744, "b": 10.315, "c": 7.38}, "sites": [["Rb", "4a", 0.0198, 0.1193, 0], ["Mo", "4a", 0.0073, 0.4697, 0.2326], ["I", "4a", 0.2219, 0.7407, 0.0678], ["O", "4a", 0.0611, 0.5183, 0.9744], ["O", "4a", 0.0717, 0.1556, 0.5623], ["O", "4a", 0.1319, 0.6516, 0.6687], ["O", "4a", 0.1359, 0.6596, 0.2705], ["O", "4a", 0.2016, 0.3916, 0.2653], ["O", "4a", 0.2193, 0.39, 0.684]], "relaxed_in": "r²SCAN", "starting_structure": "a measured one from the Crystallography Open Database"}, "ground_state": {"method": "r²SCAN", "program": "our DFT code", "energy_above_hull_meV_per_atom": 0, "magnetic_order": "none"}, "notes_on_the_results": {"notes": ["The highest energy at which Rb 4p holds most of the states is −8.31 eV, and the next band begins 2.10 eV above that."]}, "run_times": {"this_property": ["Our DFT code, r²SCAN single point with density of states (36 atoms, 48 k-points, 336-point k-mesh for the density of states): 2.1 min on 16 vCPUs (AMD EPYC)."]}}